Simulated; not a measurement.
{"material": "Nb₃In on H-terminated diamond(001)", "family": "contacts to diamond", "design": {"semiconductor": "diamond", "face": "(001)", "contact": "Nb3In", "termination": "H"}, "name": "Nb₃In on H-terminated diamond(001)", "semiconductor": "diamond", "semiconductor_face": "(001)", "contact": "Nb3In", "contact_structure": "relaxed from COD 1538629", "contact_space_group": "Pm-3n", "spin": "none, so any magnetic order is left out", "terminating_element": "H", "segregated_element": null, "method": "Periodic cells of alternating semiconductor and contact, each with two interfaces and its own orientation of the contact, which takes the strain. The learned potential PET-MAD chose each cell's endings and arrangement. Our DFT code then relaxed all but the semiconductor's middle in r²SCAN (PAW, 480 eV). A barrier joins r²SCAN's Fermi level to the bulk's HSE06 band edges through the electrostatic potential in that middle, with spin–orbit coupling in the valence edge. It and the interface energy are means of the cell's two interfaces. The interface energy is against the bulk semiconductor and the strained contact, whose strain energy is the learned potential's, at the chemical potentials given, which are in the middle of any range that is left free, and against the pure element for any added atoms. That with no reservoir has each cell at the potentials that favour it least, of those that the two crystals allow. A relaxation has settled once its forces are under 0.12 eV/Å and the next step promises under 0.03 eV, or once they are under 0.35 eV/Å and two steps have gained under 0.03 eV.", "check_against_measurements": {"summary": "This method failed its comparison with measurements on such contacts. Against published hole barriers of 38 contacts on bare or terminated diamond, it was 0.62 eV off (root mean square), and 0.31 eV too high on average. The difference between two contacts or terminations was 0.66 eV off, which ties with the 0.67 eV of predicting none. Compounds and interface energies are unchecked. That comparison came before terminated faces were made to keep their order, and a rerun of most of those cases was no better. The calculated gap is 5.30 eV, against a measured 5.47 (as quoted by Baumann and Nemanich, Journal of Applied Physics 83, 2072, 1998). So these values are this method's, and aren't known to be a real contact's.", "properties": {}}, "notes": ["with one cell, the barrier is that of the arrangement found, and another search could give a different one", "every interface is clean and at 0 K; the search lets the outer 3 to 4 Å of each crystal mix, which for a reactive metal can take up most or all of the contact, as that may be only 11 Å thick", "the search is short and can miss the lowest arrangement, and the barriers have no image lowering or band bending", "the k-mesh is shifted to leave out the zone's centre, so states at a band's very edge aren't sampled; a negative barrier means that the Fermi level lies in the band, and its size is rough", "VASP supplied the band edges' small steps from the k-mesh to the true extrema, and the spin–orbit shift", "each face has one terminating atom for each of its outer atoms, and the search favoured arrangements that keep that layer on it under the contact"], "caution": "Some of these results are doubtful; see the notes after them.", "electron_barrier_eV": 4.89, "hole_barrier_eV": 0.41, "hse06_band_gap_eV": 5.3, "interface_energy_J_per_m2": 1.6, "interface_energy_with_no_reservoir_J_per_m2": 1.64, "values_are": "means over the cells", "cells_without_a_result": 0, "barrier_standard_error_eV": 0.14, "barrier_standard_error_is": "from the 0.14 eV by which such a contact's cells usually scatter", "chemical_potentials_against_the_elements_eV": {"C": 0.0, "Nb": -0.03, "In": -0.1}, "cells": [{"contact_face": "(110)", "contact_strains_percent": [0.6, -5.1], "area_angstrom2": 38.0, "formula": "C132H12In8Nb18", "electron_barrier_eV": 4.89, "hole_barrier_eV": 0.41, "interface_energy_J_per_m2": 1.6, "k_mesh": [6, 4, 1], "largest_force_eV_per_angstrom": 0.265, "relaxation_settled": true, "thickest_mixed_layer_angstrom": 0.0, "contact_atoms": 26, "contact_atoms_over_3.6_angstrom_from_the_semiconductors": 26, "structure_from_the_learned_potential": {"lattice_angstrom": [[5.035, 0.0, 0.0], [0.0, 7.553, 0.0], [0.085, -0.238, 37.486]], "species": ["Nb", "Nb", "Nb", "Nb", "Nb", "Nb", "In", "In", "H", "H", "H", "H", "H", "H", "C", "C", "C", "C", "C", "C", "C", "C", "C", "C", "C", "C", "C", "C", "C", "C", "C", "C", "C", "C", "C", "C", "C", "C", "C", "C", "C", "C", "C", "C", "C", "C", "C", "C", "C", "C", "C", "C", "C", "C", "C", "C", "C", "C", "C", "C", "C", "C", "C", "C", "C", "C", "C", "C", "C", "C", "C", "C", "C", "C", "C", "C", "C", "C", "C", "C", "C", "C", "C", "C", "C", "C", "C", "C", "C", "C", "C", "C", "C", "C", "C", "C", "C", "C", "C", "C", "C", "C", "C", "C", "C", "C", "C", "C", "C", "C", "C", "C", "C", "C", "C", "C", "C", "C", "C", "C", "C", "C", "C", "C", "C", "C", "C", "C", "C", "C", "C", "C", "C", "C", "C", "C", "C", "C", "C", "C", "C", "C", "C", "C", "C", "C", "H", "H", "H", "H", "H", "H", "In", "In", "Nb", "Nb", "Nb", "Nb", "Nb", "Nb", "In", "In", "Nb", "Nb", "Nb", "Nb", "Nb", "Nb", "In", "In"], "cartesian_positions_angstrom": [[0.907, 3.667, -15.379], [3.42, 5.402, -15.373], [2.161, 0.757, -14.466], [4.678, 0.752, -14.46], [0.892, 5.507, -13.588], [3.415, 3.577, -13.58], [0.896, 2.645, -12.515], [3.408, 6.432, -12.508], [1.234, 6.287, -9.838], [3.803, 1.251, -9.838], [3.798, 3.777, -9.836], [1.24, 3.766, -9.822], [3.797, 6.298, -9.83], [1.255, 1.261, -9.832], [0.81, 6.295, -8.831], [4.234, 1.259, -8.833], [0.815, 1.257, -8.832], [4.225, 3.774, -8.83], [0.806, 3.773, -8.821], [4.229, 6.294, -8.827], [1.165, 7.554, -8.018], [3.872, 2.514, -8.02], [3.872, 7.554, -8.017], [1.166, 2.511, -8.016], [1.165, 5.038, -8.016], [3.875, 5.035, -8.019], [2.515, 7.55, -7.209], [2.519, 2.519, -7.206], [2.521, 5.033, -7.205], [5.038, 0.001, -7.029], [5.036, 5.033, -7.027], [5.036, 2.519, -7.028], [2.518, 6.294, -6.279], [2.518, 1.258, -6.283], [2.515, 3.775, -6.276], [0.002, 6.292, -6.178], [5.036, 1.258, -6.18], [5.038, 3.778, -6.174], [1.273, 1.258, -5.34], [1.273, 6.295, -5.339], [3.762, 1.258, -5.339], [3.763, 6.294, -5.339], [1.274, 3.775, -5.338], [3.763, 3.774, -5.336], [3.763, 7.553, -4.45], [3.761, 2.514, -4.446], [1.273, 0.0, -4.45], [1.271, 5.032, -4.452], [3.766, 5.037, -4.448], [1.274, 2.518, -4.449], [2.518, 0.0, -3.561], [2.518, 2.518, -3.561], [2.518, 5.036, -3.561], [0.0, 0.0, -3.561], [0.0, 2.518, -3.561], [0.0, 5.036, -3.561], [2.518, 1.259, -2.67], [2.518, 3.777, -2.67], [2.518, 6.294, -2.67], [0.0, 1.259, -2.67], [0.0, 3.777, -2.67], [5.036, 6.294, -2.67], [3.777, 6.294, -1.78], [3.777, 1.259, -1.78], [3.777, 3.777, -1.78], [1.259, 6.294, -1.78], [1.259, 1.259, -1.78], [1.259, 3.777, -1.78], [3.777, 7.553, -0.89], [3.777, 2.518, -0.89], [3.777, 5.036, -0.89], [1.259, 7.553, -0.89], [1.259, 2.518, -0.89], [1.259, 5.036, -0.89], [0.0, 5.036, 0.0], [0.0, 0.0, 0.0], [0.0, 2.518, 0.0], [2.518, 5.036, 0.0], [2.518, 0.0, 0.0], [2.518, 2.518, 0.0], [0.0, 6.294, 0.89], [0.0, 1.259, 0.89], [0.0, 3.777, 0.89], [2.518, 6.294, 0.89], [2.518, 1.259, 0.89], [2.518, 3.777, 0.89], [1.259, 3.777, 1.78], [1.259, 6.294, 1.78], [1.259, 1.259, 1.78], [3.777, 3.777, 1.78], [3.777, 6.294, 1.78], [3.777, 1.259, 1.78], [1.259, 5.036, 2.67], [1.259, 7.553, 2.67], [1.259, 2.518, 2.67], [3.777, 5.036, 2.67], [3.777, 7.553, 2.67], [3.777, 2.518, 2.67], [2.518, 2.518, 3.561], [2.518, 5.036, 3.561], [2.518, 0.0, 3.561], [5.036, 2.518, 3.561], [5.036, 5.036, 3.561], [5.036, 0.0, 3.561], [2.516, 1.259, 4.447], [2.518, 3.776, 4.447], [2.517, 6.295, 4.447], [5.034, 3.777, 4.454], [5.035, 6.293, 4.454], [5.034, 1.26, 4.455], [3.762, 1.259, 5.34], [1.271, 3.777, 5.341], [1.271, 1.256, 5.339], [3.762, 6.294, 5.34], [3.764, 3.778, 5.338], [1.272, 6.296, 5.338], [1.27, 2.515, 6.227], [3.762, 2.52, 6.228], [3.76, 5.033, 6.23], [3.759, -0.001, 6.228], [1.271, -0.0, 6.233], [1.274, 5.04, 6.226], [5.034, 2.519, 7.068], [-0.005, 0.001, 7.072], [5.036, 5.035, 7.065], [2.515, 5.032, 7.172], [2.515, 2.518, 7.169], [2.519, 7.556, 7.174], [0.002, 3.778, 7.917], [-0.003, 1.26, 7.918], [5.033, 6.293, 7.92], [2.513, 1.261, 8.097], [2.518, 3.776, 8.097], [2.515, 6.295, 8.096], [3.872, 3.775, 8.904], [3.87, 1.253, 8.906], [1.157, 1.261, 8.908], [3.868, 6.301, 8.907], [1.164, 3.781, 8.904], [1.161, 6.291, 8.908], [4.225, 2.514, 9.709], [0.812, 5.034, 9.724], [4.23, 5.039, 9.711], [0.803, 2.523, 9.714], [0.803, -0.001, 9.718], [4.22, 0.0, 9.73], [3.779, 2.518, 10.707], [1.243, 5.043, 10.726], [3.804, 5.027, 10.719], [1.226, 2.53, 10.721], [3.794, -0.006, 10.736], [1.244, 7.553, 10.718], [0.979, 6.195, 13.385], [3.518, 2.403, 13.389], [1.001, 3.325, 14.466], [3.5, 5.267, 14.464], [2.248, 0.513, 15.341], [4.768, 0.518, 15.353], [0.985, 5.165, 16.247], [3.504, 3.426, 16.251], [0.987, 2.39, 17.287], [3.502, 6.197, 17.287], [3.504, 1.449, 18.244], [0.986, 7.142, 18.241], [2.248, 4.289, 19.183], [4.765, 4.294, 19.184], [3.508, 7.14, 20.122], [0.989, 1.451, 20.122], [0.989, 6.2, 21.075], [3.508, 2.39, 21.08]]}, "structure_relaxed_in_r2scan": {"lattice_angstrom": [[5.035, 0.0, 0.0], [0.0, 7.553, 0.0], [0.104, -0.23, 37.652]], "species": ["Nb", "Nb", "Nb", "Nb", "Nb", "Nb", "In", "In", "H", "H", "H", "H", "H", "H", "C", "C", "C", "C", "C", "C", "C", "C", "C", "C", "C", "C", "C", "C", "C", "C", "C", "C", "C", "C", "C", "C", "C", "C", "C", "C", "C", "C", "C", "C", "C", "C", "C", "C", "C", "C", "C", "C", "C", "C", "C", "C", "C", "C", "C", "C", "C", "C", "C", "C", "C", "C", "C", "C", "C", "C", "C", "C", "C", "C", "C", "C", "C", "C", "C", "C", "C", "C", "C", "C", "C", "C", "C", "C", "C", "C", "C", "C", "C", "C", "C", "C", "C", "C", "C", "C", "C", "C", "C", "C", "C", "C", "C", "C", "C", "C", "C", "C", "C", "C", "C", "C", "C", "C", "C", "C", "C", "C", "C", "C", "C", "C", "C", "C", "C", "C", "C", "C", "C", "C", "C", "C", "C", "C", "C", "C", "C", "C", "C", "C", "C", "C", "H", "H", "H", "H", "H", "H", "In", "In", "Nb", "Nb", "Nb", "Nb", "Nb", "Nb", "In", "In", "Nb", "Nb", "Nb", "Nb", "Nb", "Nb", "In", "In"], "cartesian_positions_angstrom": [[0.886, 3.604, -15.437], [3.405, 5.454, -15.439], [2.142, 0.752, -14.558], [4.659, 0.752, -14.562], [0.885, 5.457, -13.723], [3.396, 3.6, -13.722], [0.876, 2.676, -12.614], [3.401, 6.381, -12.618], [1.232, 6.297, -9.848], [3.797, 1.259, -9.84], [3.808, 3.779, -9.842], [1.244, 3.786, -9.828], [3.799, 6.29, -9.828], [1.234, 1.248, -9.838], [0.812, 6.297, -8.837], [4.223, 1.26, -8.833], [0.808, 1.254, -8.829], [4.23, 3.777, -8.832], [0.813, 3.779, -8.823], [4.23, 6.294, -8.821], [1.172, 7.551, -8.02], [3.867, 2.517, -8.022], [3.871, 7.555, -8.02], [1.169, 2.516, -8.022], [1.169, 5.04, -8.021], [3.868, 5.035, -8.018], [2.522, 7.554, -7.212], [2.518, 2.518, -7.215], [2.518, 5.034, -7.211], [5.038, 0.002, -7.028], [5.037, 5.036, -7.027], [5.035, 2.52, -7.03], [2.519, 6.295, -6.287], [2.519, 1.26, -6.287], [2.52, 3.775, -6.286], [0.003, 6.297, -6.178], [5.037, 1.262, -6.178], [5.035, 3.778, -6.177], [1.273, 1.259, -5.339], [1.274, 6.294, -5.34], [3.765, 1.259, -5.341], [3.766, 6.295, -5.342], [1.273, 3.776, -5.34], [3.765, 3.776, -5.338], [3.763, 7.552, -4.449], [3.762, 2.516, -4.45], [1.272, -0.0, -4.451], [1.273, 5.036, -4.452], [3.763, 5.037, -4.45], [1.272, 2.518, -4.452], [2.518, 0.0, -3.561], [2.518, 2.518, -3.561], [2.518, 5.036, -3.561], [0.0, 0.0, -3.561], [0.0, 2.518, -3.561], [0.0, 5.036, -3.561], [2.518, 1.259, -2.67], [2.518, 3.777, -2.67], [2.518, 6.294, -2.67], [0.0, 1.259, -2.67], [0.0, 3.777, -2.67], [5.036, 6.294, -2.67], [3.777, 6.294, -1.78], [3.777, 1.259, -1.78], [3.777, 3.777, -1.78], [1.259, 6.294, -1.78], [1.259, 1.259, -1.78], [1.259, 3.777, -1.78], [3.777, 7.553, -0.89], [3.777, 2.518, -0.89], [3.777, 5.036, -0.89], [1.259, 7.553, -0.89], [1.259, 2.518, -0.89], [1.259, 5.036, -0.89], [0.0, 5.036, 0.0], [0.0, 0.0, 0.0], [0.0, 2.518, 0.0], [2.518, 5.036, 0.0], [2.518, 0.0, 0.0], [2.518, 2.518, 0.0], [0.0, 6.294, 0.89], [0.0, 1.259, 0.89], [0.0, 3.777, 0.89], [2.518, 6.294, 0.89], [2.518, 1.259, 0.89], [2.518, 3.777, 0.89], [1.259, 3.777, 1.78], [1.259, 6.294, 1.78], [1.259, 1.259, 1.78], [3.777, 3.777, 1.78], [3.777, 6.294, 1.78], [3.777, 1.259, 1.78], [1.259, 5.036, 2.67], [1.259, 7.553, 2.67], [1.259, 2.518, 2.67], [3.777, 5.036, 2.67], [3.777, 7.553, 2.67], [3.777, 2.518, 2.67], [2.518, 2.518, 3.561], [2.518, 5.036, 3.561], [2.518, 0.0, 3.561], [5.036, 2.518, 3.561], [5.036, 5.036, 3.561], [5.036, 0.0, 3.561], [2.519, 1.258, 4.445], [2.519, 3.776, 4.446], [2.518, 6.295, 4.445], [5.036, 3.777, 4.456], [5.036, 6.294, 4.456], [5.036, 1.258, 4.456], [3.763, 1.258, 5.341], [1.275, 3.776, 5.34], [1.276, 1.26, 5.339], [3.762, 6.294, 5.34], [3.762, 3.776, 5.339], [1.274, 6.293, 5.339], [1.274, 2.516, 6.23], [3.763, 2.518, 6.23], [3.762, 5.035, 6.23], [3.762, -0.001, 6.229], [1.273, -0.001, 6.227], [1.273, 5.036, 6.23], [5.036, 2.516, 7.066], [0.001, -0.001, 7.064], [5.034, 5.036, 7.065], [2.517, 5.037, 7.177], [2.518, 2.518, 7.177], [2.518, 7.554, 7.174], [0.001, 3.776, 7.914], [0.003, 1.257, 7.915], [5.035, 6.295, 7.915], [2.519, 1.258, 8.104], [2.515, 3.777, 8.102], [2.518, 6.296, 8.102], [3.865, 3.778, 8.907], [3.869, 1.261, 8.909], [1.171, 1.259, 8.911], [3.867, 6.289, 8.91], [1.167, 3.774, 8.91], [1.17, 6.295, 8.909], [4.229, 2.521, 9.712], [0.806, 5.036, 9.712], [4.224, 5.032, 9.724], [0.81, 2.516, 9.722], [0.812, 0.0, 9.718], [4.228, -0.002, 9.712], [3.8, 2.526, 10.72], [1.232, 5.03, 10.72], [3.803, 5.029, 10.734], [1.23, 2.517, 10.733], [3.806, -0.003, 10.721], [1.242, 7.555, 10.726], [0.986, 6.154, 13.463], [3.515, 2.448, 13.464], [0.999, 3.372, 14.566], [3.502, 5.227, 14.564], [2.251, 0.524, 15.395], [4.768, 0.523, 15.406], [0.989, 5.223, 16.282], [3.509, 3.375, 16.283], [0.99, 2.388, 17.338], [3.507, 6.209, 17.337], [3.508, 1.482, 18.336], [0.992, 7.115, 18.334], [2.249, 4.291, 19.244], [4.767, 4.307, 19.247], [3.508, 7.115, 20.155], [0.987, 1.483, 20.156], [0.992, 6.209, 21.153], [3.507, 2.389, 21.154]]}}], "notes_on_the_results": {"notes": ["at hole barriers under 0.59 eV the Fermi level is inside r²SCAN's own valence band, whose holes may hold the barrier up"]}, "run_times": ["structure search with the learned potential PET-MAD, 2 runs (115 to 170 atoms): 978 to 1,817 s each on 16 vCPUs (AMD EPYC).", "r²SCAN relaxation in our DFT code (170 atoms): 239 s on 16 vCPUs (Intel Xeon).", "r²SCAN single point in our DFT code (170 atoms): 373 s on 16 vCPUs (AMD EPYC)."]}